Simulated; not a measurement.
{"material": "amorphous SiO₂/largely crystalline HfO₂ with an oxide layer of 75% Ta and 25% Mo", "family": "dipole layers between amorphous silica and largely crystalline hafnia", "design": {"dopant": "Mo", "codopant": "Ta", "share": 75}, "added_cations_1e14_per_cm2": {"Mo": 1.81, "Ta": 5.44}, "method": "Learned potentials made this structure. NEP89 quenched the two films, and PET-MAD relaxed them, and then, with every mass set to 25 u, melted the middle of the stack at 5000 K, held it at 3200 K for 4.5 ps, cooled it to 1400 K in 9 ps and then to 100 K, and relaxed it. r²SCAN at 500 eV (PAW, Γ point, dipole correction) then relaxed it for up to 12 steps, towards 0.12 eV/Å. Atoms tagged 0 stayed where the potentials put them, and those tagged 2 moved as one body. The undoped stacks' and crystalline oxides' values were calculated beforehand in the DFT code, with the same PAW files. A threshold shift is the vacuum step of a blank, which is the same stack with a layer of HfO₂, less this stack's.", "check_against_measurements": "This method missed its check: for six elements, differences between mean shifts were 0.32 V off, where 0.25 was allowed and predicting no change gives 0.44. That supports a large change's direction, and not its size. The other quantities are unchecked. No measured shift was compared for Mo.", "limits": "There is no silicon channel, gate metal or fixed charge, and the layer was put at the interface by hand. The potentials have no explicit long-range electrostatics. PET-MAD's energies favour large dipoles more than r²SCAN's do, so it probably exaggerates differences between layers. The slab's free faces can set its gap. The melt's height is fixed by an assumed volume for each oxide, which the added thickness mostly repeats.", "note": "This is one small glass. Its step scatters from glass to glass by 0.6 to 1.2 V, depending on the layer, so only the mean of many is a prediction. A state's shares are as the DFT code divides it among the atoms, and another division would give other shares.", "zero_of_the_shifts": "The blank only adds HfO₂ to HfO₂, which should shift nothing, yet its vacuum step lies 0.26 ± 0.05 V from that of the stack with no layer, for an unknown cause. So the zero of these shifts is unsure by about that much, and those from the blank were mostly more negative than the measured ones.", "threshold_shift_of_all_cells_V": {"mean": -0.332, "standard_error": 0.071, "cells": 123, "mean_from_the_stack_with_no_layer": -0.061}, "r2SCAN": {"vacuum_step_hafnia_less_silica_eV": -1.182, "slab_gap_eV": 2.275, "highest_filled_state_shares": {"O": 0.95, "Si": 0.0, "Hf": 0.03, "Ta": 0.02, "Mo": 0.0}, "lowest_empty_state_shares": {"O": 0.38, "Si": 0.03, "Hf": 0.0, "Ta": 0.0, "Mo": 0.6}, "threshold_shift_V": -0.156, "largest_force_left_eV_per_angstrom": 0.107, "dopants": {"Mo": {"effective_coordination_number": 4.11, "oxygen_bond_angstrom": 1.794, "share_of_its_oxygens_on_Si": 0.56, "share_of_its_oxygens_on_Hf": 0.11}, "Ta": {"effective_coordination_number": 4.84, "oxygen_bond_angstrom": 1.924, "share_of_its_oxygens_on_Si": 0.25, "share_of_its_oxygens_on_Hf": 0.61}}, "Si_O_Si_bridges": 41, "oxygens_on_one_Si": 14, "O_O_bonds": 0}, "structure_from_the_learned_potentials": {"cell_angstrom": [10.5, 10.5, 30.0], "elements": "O Si O O O O Si O O O Si O O O Si O O Si O Si O Si O O O Si O Si Si O Si Si O O O O Si O O O O O Si O O O O O Si Si Si Si O O O O O O O O Si O O Si Si Si O O Si O Si O Hf O O O Hf Hf Hf O O O Hf Hf O O O Hf Hf O O Hf O O O O Hf O O Hf Hf Hf O O O O O O Hf O Hf O O O O O Hf O Hf Hf O Hf O Hf O O O O O O Hf O Hf O O O O O Hf Hf O O O O O Ta O O O O O Ta O O Mo O O O Ta O O Ta O O O Ta Ta O O O Mo O O", "tags": "10101111011001011011101010001011110111000010000100101010010000010110110022222221112212211212111112211222112221112121212121212121221122121211121111111111111111111111111111111", "positions_angstrom": [[5.369, 3.1, 14.848], [9.276, 6.598, 8.81], [1.168, 10.077, 10.116], [2.996, 5.014, 5.093], [0.624, 0.448, 12.587], [7.976, 4.88, 12.264], [9.818, 9.444, 16.212], [7.606, 7.647, 12.124], [1.563, 6.036, 6.824], [8.658, 6.251, 10.217], [0.568, 9.671, 11.576], [9.256, 2.443, 7.378], [2.486, 1.594, 8.818], [7.654, 9.763, 13.62], [8.118, 1.306, 7.267], [7.229, 10.238, 10.991], [7.305, 2.391, 11.236], [5.619, 5.34, 8.364], [3.054, 0.878, 11.193], [2.607, 0.283, 9.761], [1.043, 2.712, 11.387], [3.418, 9.474, 7.347], [3.992, 3.545, 11.336], [8.483, 7.932, 8.292], [4.7, 1.571, 12.927], [4.455, 5.193, 5.796], [5.246, 6.572, 5.434], [1.819, 4.564, 6.161], [4.686, 1.673, 14.522], [4.248, 5.209, 7.454], [4.264, 1.937, 11.431], [0.452, 3.748, 10.263], [1.835, 5.864, 13.53], [0.327, 10.416, 15.328], [0.328, 7.123, 8.757], [9.35, 3.604, 10.409], [7.963, 9.267, 12.108], [0.956, 5.196, 10.73], [0.644, 3.569, 8.665], [4.739, 2.2, 7.51], [10.146, 8.079, 6.383], [4.772, 8.794, 6.772], [8.556, 6.361, 11.808], [6.522, 4.073, 7.845], [7.016, 1.912, 6.233], [3.622, 9.763, 8.95], [6.17, 6.789, 7.892], [5.274, 1.42, 10.276], [5.922, 2.996, 6.754], [5.887, 7.631, 6.519], [6.859, 1.156, 10.248], [8.675, 8.676, 6.866], [8.362, 10.165, 16.259], [8.685, 10.321, 6.915], [3.192, 6.176, 11.302], [0.257, 4.085, 6.058], [2.465, 3.141, 6.682], [0.818, 2.476, 14.226], [2.119, 8.528, 7.201], [7.323, 1.287, 8.682], [10.026, 3.853, 7.511], [3.101, 0.407, 6.614], [5.366, 3.873, 5.494], [8.426, 3.417, 11.709], [0.922, 7.451, 7.263], [0.383, 2.025, 12.702], [9.336, 2.617, 12.836], [9.201, 5.213, 7.912], [4.476, 5.124, 11.389], [5.348, 5.324, 9.988], [3.167, 1.871, 7.362], [7.318, 8.254, 6.029], [9.811, 2.372, 23.377], [8.456, 9.376, 24.838], [3.205, 5.872, 24.847], [8.456, 5.872, 24.839], [9.824, 5.871, 23.37], [7.154, 4.12, 24.476], [9.823, 9.373, 23.369], [9.63, 5.894, 21.225], [4.474, 2.331, 21.266], [6.97, 9.438, 20.809], [1.909, 7.622, 24.477], [7.161, 7.623, 24.469], [9.301, 7.671, 19.344], [8.397, 0.636, 22.887], [6.006, 2.374, 24.905], [0.457, 2.123, 19.359], [7.917, 7.565, 20.777], [3.147, 4.115, 22.896], [2.006, 5.482, 20.196], [1.901, 0.624, 24.484], [10.165, 4.026, 19.458], [4.133, 9.35, 21.214], [5.58, 2.085, 17.252], [6.063, 7.634, 19.61], [5.452, 5.979, 14.798], [0.753, 2.372, 24.907], [5.676, 4.12, 23.092], [5.762, 2.304, 19.304], [3.359, 4.181, 20.778], [4.571, 5.873, 23.375], [0.428, 4.12, 23.094], [6.016, 5.878, 24.897], [1.516, 6.835, 17.691], [9.716, 2.27, 21.237], [3.16, 7.624, 22.893], [5.675, 0.626, 23.093], [4.559, 2.374, 23.384], [8.206, 2.676, 15.582], [3.176, 0.729, 20.811], [1.376, 7.895, 20.182], [6.017, 9.371, 24.899], [6.296, 7.792, 14.911], [5.686, 7.624, 23.081], [3.208, 1.406, 15.192], [7.154, 0.625, 24.476], [7.219, 2.525, 20.717], [4.571, 9.374, 23.377], [0.094, 9.331, 19.564], [3.197, 2.375, 24.865], [3.33, 7.511, 20.51], [8.398, 4.113, 22.888], [8.585, 4.09, 20.759], [0.764, 5.876, 24.901], [2.12, 2.604, 20.353], [3.205, 9.375, 24.849], [1.376, 0.229, 20.226], [0.427, 0.627, 23.093], [3.146, 0.636, 22.898], [5.942, 5.706, 18.703], [4.376, 5.931, 21.301], [1.903, 4.12, 24.483], [8.448, 2.374, 24.856], [2.832, 9.328, 16.442], [0.438, 7.623, 23.084], [7.149, 3.854, 18.262], [8.411, 7.625, 22.883], [8.199, 0.65, 20.735], [0.283, 6.096, 19.323], [9.465, 9.432, 21.263], [0.763, 9.37, 24.9], [7.268, 6.712, 17.45], [0.194, 9.355, 17.549], [5.118, 5.482, 12.851], [6.508, 3.444, 16.454], [9.721, 5.653, 17.579], [7.238, 5.597, 20.362], [4.016, 6.418, 18.591], [6.008, 9.288, 17.282], [4.754, 4.062, 19.34], [5.657, 9.524, 19.13], [1.696, 1.311, 17.781], [3.733, 8.759, 18.813], [9.926, 3.174, 15.345], [5.361, 4.964, 16.694], [3.831, 6.794, 15.698], [4.455, 0.671, 19.272], [6.766, 9.539, 15.415], [9.54, 0.672, 19.21], [7.359, 5.217, 15.256], [1.961, 0.41, 16.222], [10.054, 6.547, 12.405], [9.887, 4.881, 15.074], [9.403, 7.949, 15.655], [3.14, 7.524, 17.286], [8.633, 6.309, 16.302], [6.909, 0.567, 19.08], [9.513, 9.276, 11.578], [5.567, 0.39, 15.022], [1.464, 6.479, 12.029], [1.458, 8.373, 12.07], [0.024, 2.956, 16.929]]}, "structure_after_r2SCAN": {"cell_angstrom": [10.5, 10.5, 30.0], "elements": "O Si O O O O Si O O O Si O O O Si O O Si O Si O Si O O O Si O Si Si O Si Si O O O O Si O O O O O Si O O O O O Si Si Si Si O O O O O O O O Si O O Si Si Si O O Si O Si O Hf O O O Hf Hf Hf O O O Hf Hf O O O Hf Hf O O Hf O O O O Hf O O Hf Hf Hf O O O O O O Hf O Hf O O O O O Hf O Hf Hf O Hf O Hf O O O O O O Hf O Hf O O O O O Hf Hf O O O O O Ta O O O O O Ta O O Mo O O O Ta O O Ta O O O Ta Ta O O O Mo O O", "tags": "10101111011001011011101010001011110111000010000100101010010000010110110022222221112212211212111112211222112221112121212121212121221122121211121111111111111111111111111111111", "positions_angstrom": [[5.844, 2.982, 14.616], [9.276, 6.598, 8.81], [1.173, 10.048, 9.968], [2.996, 5.014, 5.093], [0.434, 0.302, 12.369], [7.994, 4.791, 12.224], [10.338, 9.313, 15.888], [7.59, 7.552, 12.032], [1.563, 6.036, 6.824], [8.684, 6.179, 10.196], [0.509, 9.545, 11.355], [9.256, 2.443, 7.378], [2.486, 1.594, 8.818], [7.981, 9.711, 13.415], [8.118, 1.306, 7.267], [7.178, 10.122, 10.878], [7.371, 2.24, 11.279], [5.619, 5.34, 8.364], [3.082, 0.823, 11.192], [2.613, 0.279, 9.744], [1.083, 2.561, 11.208], [3.418, 9.474, 7.347], [3.996, 3.482, 11.342], [8.483, 7.932, 8.292], [4.93, 1.45, 12.79], [4.455, 5.193, 5.796], [5.246, 6.572, 5.434], [1.819, 4.564, 6.161], [5.08, 1.574, 14.376], [4.248, 5.209, 7.454], [4.31, 1.882, 11.39], [0.44, 3.697, 10.245], [1.879, 5.958, 13.58], [0.821, 10.285, 14.989], [0.328, 7.123, 8.757], [9.341, 3.528, 10.376], [8.016, 9.151, 11.914], [0.93, 5.109, 10.802], [0.644, 3.569, 8.665], [4.739, 2.2, 7.51], [10.146, 8.079, 6.383], [4.772, 8.794, 6.772], [8.576, 6.275, 11.784], [6.522, 4.073, 7.845], [7.016, 1.912, 6.233], [3.622, 9.763, 8.95], [6.17, 6.789, 7.892], [5.286, 1.422, 10.188], [5.922, 2.996, 6.754], [5.887, 7.631, 6.519], [6.856, 1.09, 10.229], [8.675, 8.676, 6.866], [8.865, 9.987, 16.002], [8.685, 10.321, 6.915], [3.184, 6.076, 11.3], [0.257, 4.085, 6.058], [2.465, 3.141, 6.682], [1.12, 2.287, 13.955], [2.119, 8.528, 7.201], [7.323, 1.287, 8.682], [10.026, 3.853, 7.511], [3.101, 0.407, 6.614], [5.366, 3.873, 5.494], [8.461, 3.323, 11.703], [0.922, 7.451, 7.263], [0.443, 1.883, 12.522], [9.473, 2.596, 12.792], [9.201, 5.213, 7.912], [4.491, 5.059, 11.364], [5.343, 5.29, 9.966], [3.167, 1.871, 7.362], [7.318, 8.254, 6.029], [10.461, 2.276, 23.043], [9.106, 9.279, 24.504], [3.855, 5.775, 24.513], [9.106, 5.775, 24.505], [10.474, 5.774, 23.036], [7.804, 4.023, 24.142], [10.473, 9.277, 23.035], [10.232, 5.824, 20.898], [5.089, 2.239, 20.937], [7.576, 9.333, 20.552], [2.559, 7.525, 24.143], [7.811, 7.526, 24.135], [9.888, 7.596, 19.002], [9.047, 0.539, 22.553], [6.656, 2.278, 24.571], [1.027, 2.029, 19.067], [8.537, 7.474, 20.462], [3.797, 4.018, 22.562], [2.6, 5.421, 19.911], [2.551, 0.527, 24.15], [10.769, 3.946, 19.172], [4.807, 9.27, 20.868], [6.087, 1.998, 17.011], [6.638, 7.537, 19.351], [5.903, 5.885, 14.602], [1.403, 2.276, 24.573], [6.326, 4.023, 22.758], [6.327, 2.211, 19.045], [3.936, 4.093, 20.457], [5.221, 5.776, 23.041], [1.078, 4.023, 22.76], [6.666, 5.781, 24.563], [2.033, 6.778, 17.41], [10.332, 2.169, 20.912], [3.81, 7.528, 22.559], [6.325, 0.53, 22.759], [5.209, 2.277, 23.05], [8.685, 2.498, 15.464], [3.74, 0.654, 20.489], [1.95, 7.809, 19.896], [6.667, 9.274, 24.565], [6.792, 7.683, 14.755], [6.336, 7.527, 22.747], [3.603, 1.371, 15.053], [7.804, 0.528, 24.142], [7.839, 2.434, 20.413], [5.221, 9.277, 23.043], [0.698, 9.241, 19.242], [3.847, 2.278, 24.531], [3.895, 7.396, 20.224], [9.048, 4.017, 22.554], [9.178, 3.998, 20.44], [1.414, 5.779, 24.567], [2.722, 2.506, 20.034], [3.855, 9.279, 24.515], [1.927, 0.138, 19.986], [1.077, 0.53, 22.76], [3.796, 0.539, 22.564], [6.481, 5.633, 18.452], [5.006, 5.821, 20.965], [2.553, 4.023, 24.149], [9.098, 2.278, 24.522], [3.408, 9.231, 16.147], [1.088, 7.526, 22.75], [7.695, 3.77, 17.987], [9.061, 7.528, 22.549], [8.804, 0.549, 20.426], [0.858, 6.004, 19.022], [10.075, 9.324, 20.933], [1.413, 9.273, 24.566], [7.813, 6.617, 17.188], [0.786, 9.31, 17.197], [5.259, 5.421, 12.74], [7.001, 3.362, 16.21], [10.25, 5.543, 17.296], [7.845, 5.504, 20.064], [4.556, 6.341, 18.318], [6.488, 9.193, 17.086], [5.315, 3.967, 19.028], [6.19, 9.433, 18.958], [2.251, 1.144, 17.581], [4.256, 8.676, 18.56], [10.378, 3.024, 15.184], [5.849, 4.89, 16.466], [4.306, 6.704, 15.443], [5.001, 0.589, 18.961], [7.189, 9.448, 15.248], [10.111, 0.568, 18.886], [7.84, 5.089, 15.023], [2.41, 0.249, 16.01], [10.046, 6.489, 12.432], [10.354, 4.722, 14.874], [9.994, 7.801, 15.365], [3.665, 7.458, 17.03], [9.156, 6.193, 16.021], [7.453, 0.463, 18.836], [9.493, 9.059, 11.197], [5.947, 0.278, 14.844], [1.471, 6.435, 12.04], [1.441, 8.312, 11.915], [0.594, 2.792, 16.729]]}, "run_times": ["melt and quench of 2 cells with the learned potential PET-MAD, 64 runs (173 atoms): 2,261 to 5,002 s each on 4 vCPUs (AMD EPYC, Intel Xeon).", "r²SCAN relaxation, 128 runs (173 atoms): 143 to 1,154 s each on 16 vCPUs (AMD EPYC, Intel Xeon).", "HSE06 single point, 4 runs (173 atoms): 465 to 1,065 s each on 16 vCPUs (AMD EPYC, Intel Xeon)."]}